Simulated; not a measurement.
{"formula": "Rb2Ga2O(BO3)2", "space_group": "P2_1/c", "property": "orbital make-up of the electronic states", "method": {"name": "r²SCAN, with Löwdin's projections of the states", "program": "our DFT code", "known_error": "In our tests on 61 crystals, our DFT code and VASP agreed within 0.05 eV on a centre and 1 point on a share nine times in ten, but another choice of orbitals often changes a share by 10 to 60% of itself, and typically moves a centre by 0.1 eV, or by 0.3 for an early metal's d and 0.7 for a metal's p."}, "notes": ["Our DFT code projects the states on free atoms' orbitals, made orthogonal by Löwdin's method, and our own script averages over energy, so counts and shares are approximate.", "A shell's centre is the mean energy of the middle 80% of its filled states, over all its element's atoms, and its marks are the means around their 10% and 90% points. Its count includes its share of the bonds, so a formally empty shell has one too.", "What a shell has below the lowest energy that is counted, as in the 2s bands of N, O and F, is left out, so its count can be short.", "Energies are from the valence-band top, and states are counted down to −12 eV, or −17 for Rb 4p and Ga 4s. A shell may have gaps between its marks, so its centre is a mean and needn't be a level. Weight in a distant band can pull a mark far out, and the centre too.", "The shares of the highest filled and the lowest empty state are means over any states that are degenerate with them. Those within 0.3 eV can differ, since a flatter band nearby can outweigh that state.", "These states are calculated without spin–orbit coupling, which would split Rb 4p.", "The remaining notes are on the crystal's structure and ground state.", "The gap in r²SCAN is typically 20 to 30% too narrow, by our tests."], "caution": "Some of these results are doubtful; see the notes after them.", "values": {"filled_shells": {"Rb 4p": {"electrons_per_atom": 6.0, "centre_eV": -8.75, "lower_mark_eV": -8.9, "upper_mark_eV": -8.4}, "Ga 4s": {"electrons_per_atom": 0.5, "centre_eV": -5.97, "lower_mark_eV": -7.2, "upper_mark_eV": -2.6}, "Ga 4p": {"electrons_per_atom": 0.8, "centre_eV": -3.57, "lower_mark_eV": -6.2, "upper_mark_eV": -1.2}, "B 2p": {"electrons_per_atom": 1.1, "centre_eV": -4.0, "lower_mark_eV": -6.0, "upper_mark_eV": -2.7}, "O 2p": {"electrons_per_atom": 5.0, "centre_eV": -2.25, "lower_mark_eV": -5.7, "upper_mark_eV": -0.4}}, "shares_within_0.3_eV_of_the_valence_band_top_percent": {"O 2p": 96, "the rest": 3}, "shares_within_0.3_eV_of_the_conduction_band_bottom_percent": {"Ga 4s": 11, "O 2p": 5, "Ga 4p": 2, "the rest": 81}, "shares_of_the_highest_filled_state_percent": {"O 2p": 97, "the rest": 3}, "shares_of_the_lowest_empty_state_percent": {"Ga 4s": 10, "O 2p": 4, "Ga 4p": 1, "the rest": 85}}, "structure": {"cell": {"a": 8.743, "b": 7.805, "c": 11.949, "beta": 104.01}, "sites": [["Rb", "4e", 0.0316, 0.1262, 0.1261], ["Rb", "4e", 0.4414, 0.6213, 0.8472], ["Ga", "4e", 0.186, 0.5659, 0.1339], ["Ga", "4e", 0.3464, 0.1206, 0.8875], ["B", "4e", 0.1545, 0.0937, 0.4131], ["B", "4e", 0.3137, 0.6322, 0.5615], ["O", "4e", 0.0178, 0.0041, 0.3674], ["O", "4e", 0.1878, 0.7053, 0.5947], ["O", "4e", 0.2116, 0.1994, 0.3408], ["O", "4e", 0.2422, 0.0705, 0.5239], ["O", "4e", 0.2881, 0.027, 0.0122], ["O", "4e", 0.3247, 0.5352, 0.2722], ["O", "4e", 0.4549, 0.7177, 0.58]], "relaxed_in": "r²SCAN", "starting_structure": "a measured one from the Crystallography Open Database"}, "ground_state": {"method": "r²SCAN", "program": "our DFT code", "energy_above_hull_meV_per_atom": 0, "magnetic_order": "none"}, "notes_on_the_results": {"notes": ["The highest energy at which Rb 4p holds most of the states is −8.35 eV, and the next band begins 0.95 eV above that.", "The rest of the states lies in shells that aren't named, such as most elements' outer s, or in no orbital, as between the atoms. At the conduction-band bottom it is so large that the named shells are a poor description. Most metals' empty p shells aren't projected on, so their neighbours' counts and shares take in part of that weight."]}, "run_times": {"this_property": ["Our DFT code, r²SCAN single point with density of states (52 atoms, 36 k-points, 245-point k-mesh for the density of states): 2.5 min on 16 vCPUs (AMD EPYC)."]}}